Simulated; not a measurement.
{"formula": "Sc6Pt5In", "space_group": "Cmmm", "property": "optical response and colour of a metal", "method": {"name": "r²SCAN", "program": "dft", "known_error": "In our tests on 21 metals, its reflectance near 633 nm missed the measured one by 4 percentage points in the median, but by 19 to 28 in copper, TiN and AuAl₂, and in an earlier test by 38 in VN."}, "notes": ["The spectrum is that of independent particles, without local fields or spin–orbit coupling. The free electrons' damping isn't calculated, but taken as 0.1 eV. The transitions between bands are smeared by 0.1 eV, and their lifetimes, which would smooth peaks and dips, are left out.", "A reflectance is a flat surface's at normal incidence, and the colour is that of its mirror reflection in daylight. They and ε are means over polarisations. The film is free-standing and has that mean ε, and the sunlight is AM1.5G. The sphere is far smaller than the wavelength, and a value for a range is a mean over photon energy. The dip is the lowest clear local minimum from 390 to 750 nm, and its place is only rough.", "The lowest plasmon is taken as the first energy at which ε₁ rises through zero with an ε₂ under 2, or under 5 if that zero is sharp. The strongest peak of energy loss can lie far higher. Over 8 eV ε₁ often grazes zero, so the plasmon can be many eV wide, and another zero could have counted. Its energy hasn't been tested against measurement."], "values": {"unscreened_plasma_energy_of_free_electrons_eV": 4.89, "least_unscreened_plasma_energy_over_polarisations_eV": 4.56, "polarisation_of_plasmon_and_onset": "along c", "lowest_plasmon_eV": 12.29, "interband_onset_eV": null, "reflectance_percent": {"450 nm": 26, "550 nm": 40, "633 nm": 53, "650 nm": 56}, "permittivity_at_633_nm": {"ε1": -4.3, "ε2": 7.7}, "dip_in_reflectance": {"wavelength_nm": 430, "reflectance_percent": 26}, "interband_ε2": {"0.5 eV": 77, "0.75 eV": 42, "1 eV": 22, "1.25 eV": 14, "1.5 eV": 10, "2 eV": 7.2, "3 eV": 5.6, "5 eV": 15}, "plasmonic_quality_−ε1/ε2_at_633_nm": 0.56, "colour_CIELAB": {"L*": 70, "a*": 7, "b*": 19, "C*": 20}, "sunlight_absorbed_by_an_opaque_piece_percent": 40, "daylight_through_a_10_nm_film_percent": 51, "width_of_hyperbolic_range_eV": 0.0, "absorption_of_a_small_sphere_in_water_um2_per_um3": {"400 to 700 nm": 26, "700 to 1350 nm": 6.7}, "mean_interband_ε2_from_800_to_2500_nm": 28}, "structure": {"cell": {"a": 4.689, "b": 14.3, "c": 6.593}, "sites": [["Sc", "4k", 0, 0, 0.232], ["Sc", "8n", 0, 0.3268, 0.249], ["Pt", "2b", 0.5, 0, 0], ["Pt", "4i", 0, 0.1708, 0], ["Pt", "4j", 0, 0.1462, 0.5], ["In", "2c", 0.5, 0, 0.5]], "relaxed_in": "r²SCAN", "starting_structure": "a calculated one from the Alexandria database"}, "ground_state": {"method": "r²SCAN", "program": "dft", "energy_above_hull_meV_per_atom": 40, "magnetic_order": "none"}, "notes_on_the_results": {"notes": ["The free electrons' plasma energy is 4.89 eV (4.8 along a, 4.6 along b and 5.3 along c). The plasmon is given for light polarised along c, where the crystal conducts best. That polarisation's ε₁ first rises through zero at 2.43 eV, but with an ε₂ of 6.3 that is too damped to count as a plasmon. The lowest zero that is sharp, or has little loss, is the plasmon at 12.29 eV.", "Up to 8 eV, the mean ε₂ of the transitions between bands has a local peak of 16 at 4.7 eV. For light polarised along c, the ε₂ of the transitions between bands is already over 1 at 0.3 eV, the lowest energy that is looked at, so no onset is given. A clear window, in which it stays under 1 just above the plasmon, is looked for only where the plasmon lies under 5 eV.", "At 633 nm, depending on the polarisation, it reflects 54% along a, 52% along b and 54% along c, a contrast of 3 points by the unrounded values.", "Between 0.5 and 5 eV, a small sphere of it in water absorbs with its most prominent peak at 2.24 eV, where its cross-section for each volume is 32 μm² per μm³ and ε is −1.2 + 6.1i for the polarisation that absorbs most. The sphere's plasmon needs ε₁ near −3.5 and a small ε₂.", "From 4.76 eV to 5.03 eV, ε₁ is negative for one polarisation and positive for another, and that is the widest of several such stretches. But to count as hyperbolic it has to be larger in size than ε₂ in both, and no such range is 0.05 eV wide. Within that stretch it comes nearest at 4.88 eV, where ε is 0.42 + 15i along a, 1.1 + 15i along b and −1.1 + 15i along c."]}, "run_times": {"this_property": ["r²SCAN single point with independent-particle optics (12 atoms, 270 k-points, 135-point k-mesh for the optics, 207 bands, k·p interpolation between the k-points): 1.8 min on 4 vCPUs (AMD EPYC)."]}}